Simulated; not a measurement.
{"layers_of": "NH", "formula": "HN", "series": "Only the coverage changes.", "face": "δ-Ni₂Si(100)", "about": "Part of a network of reactions for the thermal atomic layer deposition of Ni2Si on itself. The slab was cut from the crystal at rev-vdW-DF2's lattice (a = 5.016, b = 3.715, c = 7.040 Å), and is 6.9 Å thick, with its lowest 44% of atoms held and Ni outermost. In rev-vdW-DF2 it had the lowest surface energy, by only 1 to 3%, of 57 endings of 9 low-index faces that aren't polar, each in its smallest cell, at chemical potentials midway between those of the film's equilibria with its two neighbouring solids. In rev-vdW-DF2's tests of this slab with Cl, CO and an adatom, a finer k-mesh than the energies' moved an energy of adsorption by up to 0.007 eV (0.5%), a wider cell (where the site was the same) by 0.009 eV (0.7%), and more held layers by 0.07 eV (5.0%), where the percentages are of those energies' mean size. The film is taken to be this form of the crystal, though it may grow in another, or be amorphous.", "method": "Plane-wave PAW DFT in our DFT code. rev-vdW-DF2 made the structures and vibrations, from starts that learned potentials proposed, and r²SCAN+rVV10, optB88-vdW and RPBE are single points on those structures. optB88-vdW is close kin to rev-vdW-DF2, so their agreement shows little. RPBE has no dispersion, so it binds large fragments too weakly, to the slab and to each other. A star marks what is adsorbed. Energies are electronic, with no zero-point energy unless they say so. PET-MAD ran with D3 dispersion. The slab is Ni48Si24, with its lowest 32 atoms held, in a cell of 1.05 nm² by 22.5 Å, with a dipole correction. Its k-mesh is 2×2 shifted for structures and 3×3 for energies, which are extrapolated from a Gaussian smearing of 0.2 eV. Each energy had a search for lower electronic states. rev-vdW-DF2's also tested for a magnet, and the other methods have spin only where it found one. Each layer is the lowest that was found with every copy whole and touching the slab, and with no atom of the slab over about 1.8 Å from its site. It has to repeat with the cell, so an order that doesn't fit is missed. Copies may not come within bonding distance, of about 1.25 single bonds, except by metal, Si or B atoms, or as bare P. Nothing here tests a layer against breaking up, or against a compound of the film.", "known_errors": ["Against 9 binding energies of H, O and small molecules on Ru, Rh and Ir, derived from measurements, the mean absolute error was 0.33 eV (29% of the mean size) in rev-vdW-DF2, 0.49 (43%) in r²SCAN+rVV10, 0.33 (29%) in optB88-vdW and 0.29 (25%) in RPBE. In rev-vdW-DF2, all of them were too strong. RPBE's error is mostly that of NH₃ and two alkanes, which it binds too weakly or not at all. In rev-vdW-DF2, 7 differences between them of over 0.2 eV (0.61 on average) were 25% off, and 100% had the right sign. So rev-vdW-DF2 missed our pass mark (0.2 eV and 25%, with differences under 50% off and 85% right in sign). Trends between faces are barely tested. No measured case had a halogen, a precursor or a large ligand, or was on Mo or a compound.", "Against the 7 densest layers seen in vacuum on Ru and Rh, the mean absolute error was 0.10 of a layer (17% of the mean size) in rev-vdW-DF2, 0.14 (23%) in r²SCAN+rVV10, 0.10 (17%) in optB88-vdW and 0.08 (14%) in RPBE. Ours end where one more molecule binds by under 30 kT, partly at assumed temperatures, and Cl's and Br's were 56% and 31% too dense in rev-vdW-DF2, though slow sticking may limit the measured ones. Against 2 measured falls of binding with coverage on Ru, the mean absolute error was 0.18 eV (41% of the mean size) in rev-vdW-DF2, 0.15 (34%) in r²SCAN+rVV10, 0.18 (40%) in optB88-vdW and 0.07 (16%) in RPBE. So rev-vdW-DF2 met our pass mark (20% in the layers, and 0.2 eV and 50% in the falls). No measured case was of a large ligand, or on Mo or a compound.", "For 42 random fragments and faces, a search twice as long from another seed differed by 0.010 eV a copy on average over 216 counts (4% of their mean change with coverage), and 0.24 at worst, where no atom of the slab had moved by over 0.8 Å. Where one had, it was 0.037 eV a copy on average over 69 counts (11% of their mean change with coverage), and 0.23 at worst.", "In 54 random cases with no spin in the narrower cells, VASP's r²SCAN+rVV10 gave the changes in a copy's mean energy with coverage within 0.011 eV of this program's on average (2.4% of their mean size), and 0.05 eV at worst."], "search": "At each count the learned potential PET-MAD began 80 to 96 relaxations, of ordered and random arrangements and of changes to the lowest. Another learned potential also ranked the lowest, with short anneals. DFT relaxed up to 5 of each count, and a lower one may exist.", "reaction": "NH3(g) → NH* + H2(g)", "how_to_read": "A further copy's energy is the mean for those added since the row before. Structures have z from the clean slab's highest atom. Distances between copies leave out H. Only the last listed copy vibrates, with everything else still, and it needn't be a typical one.", "clean_face_in_rev-vdW-DF2": {"sides_Å": [[10.24, 0.0], [-0.55, 10.22]], "repeats_of_its_smallest_cell": 4, "work_function_eV": 4.95, "highest_atoms_Å": "Ni 7.19 0.84 -2.36; Ni 4.50 3.40 -2.36; Ni 9.34 8.51 -2.36; Ni 1.80 5.95 -2.36; Ni 5.19 6.83 -1.86; Ni 2.49 9.38 -1.86; Ni 7.89 4.27 -1.86; Ni 0.35 1.72 -1.85; Ni 6.86 8.59 -1.33; Ni 4.71 0.92 -1.33; Ni 9.55 6.03 -1.33; Ni 2.01 3.48 -1.33; Si 8.38 10.20 -0.63; Si 6.24 2.53 -0.63; Si 0.85 7.64 -0.63; Si 3.54 5.09 -0.63; Si 4.67 8.98 -0.65; Si 2.52 1.31 -0.65; Si 7.36 6.42 -0.64; Si -0.17 3.87 -0.65; Ni 3.08 7.30 -0.69; Ni 0.39 9.86 -0.69; Ni 5.78 4.75 -0.69; Ni 8.47 2.20 -0.69; Ni 6.74 0.36 0.00; Ni 4.04 2.91 0.00; Ni 8.88 8.02 0.00; Ni 1.34 5.47 0.00"}, "layers": [{"copies": 1, "per_nm²": 1.0, "each_further_copy_eV": {"rev-vdW-DF2": 0.09, "r²SCAN+rVV10": 0.07, "optB88-vdW": 0.05, "RPBE": 0.51, "range": "0.46 eV, 256% of their mean size (0.04 eV without RPBE)", "signs": "agree"}, "in_rev-vdW-DF2": {"copies_by_their_bonds": {"N to 2 Ni and 1 Si": 1}, "bonds_to_the_slab_Å": {"N–Ni": "1.90 to 1.93", "N–Si": "1.75"}, "mean_bader_charge_e": -1.1, "work_function_eV": 4.68, "largest_move_of_a_slab_atom_Å": 0.32, "the_last_copy's_wavenumbers_cm-1": "350 458 608 634 748 3416", "structure_Å": "N 8.32 0.82 0.85; H 8.60 0.92 1.83"}}, {"copies": 4, "per_nm²": 3.8, "each_further_copy_eV": {"rev-vdW-DF2": 0.21, "r²SCAN+rVV10": 0.17, "optB88-vdW": 0.18, "RPBE": 0.66, "range": "0.49 eV, 161% of their mean size (0.04 eV without RPBE)", "signs": "agree"}, "mean_of_all_copies_eV": {"rev-vdW-DF2": 0.18, "r²SCAN+rVV10": 0.14, "optB88-vdW": 0.14, "RPBE": 0.62}, "in_rev-vdW-DF2": {"copies_by_their_bonds": {"N to 2 Ni and 1 Si": 3, "N to 1 Ni and 1 Si": 1}, "bonds_to_the_slab_Å": {"N–Ni": "1.84 to 2.12", "N–Si": "1.72 to 1.75"}, "to_the_nearest_other_copy_Å": "3.59 to 4.14", "mean_bader_charge_e": -1.12, "work_function_eV": 4.26, "largest_move_of_a_slab_atom_Å": 0.48, "the_last_copy_is_bonded": "N to 1 Ni and 1 Si", "the_last_copy's_wavenumbers_cm-1": "148 438 488 661 784 3400", "structure_Å": "N 0.26 8.42 0.80; H 0.56 8.37 1.77; N 5.60 3.40 0.83; H 5.90 3.42 1.81; N 4.74 10.06 0.54; H 4.19 10.17 1.40; N 10.64 4.29 0.94; H 10.95 3.59 1.62"}}, {"copies": 6, "per_nm²": 5.7, "each_further_copy_eV": {"rev-vdW-DF2": 0.26, "r²SCAN+rVV10": 0.16, "optB88-vdW": 0.24, "RPBE": 0.88, "range": "0.72 eV, 187% of their mean size (0.10 eV without RPBE)", "signs": "agree"}, "mean_of_all_copies_eV": {"rev-vdW-DF2": 0.2, "r²SCAN+rVV10": 0.15, "optB88-vdW": 0.18, "RPBE": 0.71}, "in_rev-vdW-DF2": {"copies_by_their_bonds": {"N to 2 Ni and 1 Si": 6}, "bonds_to_the_slab_Å": {"N–Ni": "1.84 to 2.24", "N–Si": "1.72 to 1.77"}, "to_the_nearest_other_copy_Å": "2.94 to 3.69", "mean_bader_charge_e": -1.11, "work_function_eV": 3.95, "largest_move_of_a_slab_atom_Å": 0.75, "the_last_copy's_wavenumbers_cm-1": "388 472 624 630 746 3407", "structure_Å": "N 5.77 9.08 0.62; H 5.96 8.43 1.39; N 0.95 3.84 0.54; H 1.01 3.11 1.25; N 3.71 1.46 0.53; H 3.94 0.93 1.37; N 8.53 6.54 0.55; H 8.72 5.94 1.36; N 1.85 7.13 0.81; H 1.99 7.58 1.72; N 5.78 3.53 0.84; H 6.13 3.61 1.79"}}, {"copies": 8, "per_nm²": 7.6, "each_further_copy_eV": {"rev-vdW-DF2": 0.46, "r²SCAN+rVV10": 0.5, "optB88-vdW": 0.37, "RPBE": 1.0, "range": "0.63 eV, 108% of their mean size (0.13 eV without RPBE)", "signs": "agree"}, "mean_of_all_copies_eV": {"rev-vdW-DF2": 0.27, "r²SCAN+rVV10": 0.23, "optB88-vdW": 0.23, "RPBE": 0.78}, "in_rev-vdW-DF2": {"copies_by_their_bonds": {"N to 2 Ni and 1 Si": 6, "N to 1 Ni and 2 Si": 1, "N to 1 Ni and 1 Si": 1}, "bonds_to_the_slab_Å": {"N–Ni": "1.83 to 2.13", "N–Si": "1.72 to 1.80"}, "to_the_nearest_other_copy_Å": "2.75 to 3.56", "mean_bader_charge_e": -1.15, "work_function_eV": 3.93, "largest_move_of_a_slab_atom_Å": 0.69, "the_last_copy_is_bonded": "N to 1 Ni and 1 Si", "the_last_copy's_wavenumbers_cm-1": "261 401 512 665 760 3396", "structure_Å": "N 8.55 0.93 0.79; H 9.03 1.19 1.66; N 3.00 6.12 0.79; H 3.39 6.16 1.73; N 5.97 3.59 0.59; H 6.51 3.77 1.44; N 6.13 8.07 0.58; H 6.55 8.58 1.36; N 2.60 2.45 0.53; H 1.88 2.59 1.24; N 4.57 10.33 0.50; H 3.88 10.50 1.24; N 8.47 6.47 0.52; H 8.83 5.79 1.20; N 0.23 4.52 1.11; H 0.66 4.00 1.88"}}, {"copies": 10, "per_nm²": 9.6, "mean_of_all_copies_eV": {"rev-vdW-DF2": 0.38, "r²SCAN+rVV10": 0.33, "optB88-vdW": 0.32, "RPBE": 0.88}, "in_rev-vdW-DF2": {"copies_by_their_bonds": {"N to 2 Ni and 1 Si": 6, "N to 1 Ni and 1 Si": 2, "N to 2 Si": 1, "N to 3 Ni and 1 Si": 1}, "bonds_to_the_slab_Å": {"N–Ni": "1.86 to 2.12", "N–Si": "1.71 to 1.77"}, "to_the_nearest_other_copy_Å": "2.61 to 3.09", "mean_bader_charge_e": -1.15, "work_function_eV": 4.1, "largest_move_of_a_slab_atom_Å": 1.38, "the_last_copy_is_bonded": "N to 3 Ni and 1 Si", "the_last_copy's_wavenumbers_cm-1": "406 510 618 914 943 3363", "structure_Å": "N 1.32 1.30 0.01; H 0.63 1.63 0.70; N 8.46 6.59 1.22; H 9.12 5.97 1.70; N 3.51 -0.14 1.45; H 2.86 -0.75 1.94; N 8.49 0.81 0.71; H 8.82 0.86 1.68; N 3.13 6.21 0.63; H 3.55 6.20 1.56; N 0.93 4.22 0.47; H 1.39 3.72 1.25; N 5.61 9.19 0.59; H 5.93 8.88 1.52; N 3.11 2.69 1.71; H 3.69 2.55 2.54; N 5.89 3.62 0.74; H 6.38 3.77 1.63; N 6.17 6.81 -0.32; H 5.72 7.05 0.56"}}, {"copies": 12, "per_nm²": 11.5, "mean_of_all_copies_eV": {"rev-vdW-DF2": 0.4, "r²SCAN+rVV10": 0.36, "optB88-vdW": 0.34, "RPBE": 0.91}, "in_rev-vdW-DF2": {"copies_by_their_bonds": {"N to 2 Ni and 1 Si": 6, "N to 3 Ni and 1 Si": 2, "N to 2 Si": 2, "N to 1 Ni and 1 Si": 2}, "bonds_to_the_slab_Å": {"N–Ni": "1.87 to 2.19", "N–Si": "1.72 to 1.78"}, "to_the_nearest_other_copy_Å": "2.71 to 3.04", "mean_bader_charge_e": -1.16, "work_function_eV": 3.85, "largest_move_of_a_slab_atom_Å": 1.39, "the_last_copy_is_bonded": "N to 2 Ni and 1 Si", "the_last_copy's_wavenumbers_cm-1": "349 530 618 775 895 3265", "structure_Å": "N 8.64 1.03 0.58; H 9.27 1.23 1.37; N 0.49 8.55 0.51; H 0.90 8.43 1.43; N 3.24 6.14 0.58; H 3.87 6.34 1.37; N 5.88 3.44 0.51; H 6.30 3.32 1.43; N 3.61 9.13 -0.08; H 2.92 9.42 0.63; N 5.71 7.43 1.37; H 6.09 7.51 2.32; N 9.00 4.02 -0.08; H 8.32 4.31 0.63; N 0.87 2.32 1.37; H 1.25 2.40 2.32; N 5.41 10.26 1.73; H 6.07 10.14 2.51; N 8.40 6.59 0.53; H 8.83 6.23 1.40; N 0.57 5.15 1.73; H 1.22 5.03 2.51; N 3.55 1.48 0.53; H 3.99 1.12 1.40"}}, {"copies": 14, "per_nm²": 13.4, "mean_of_all_copies_eV": {"rev-vdW-DF2": 0.54, "r²SCAN+rVV10": 0.48, "optB88-vdW": 0.47, "RPBE": 1.08}, "in_rev-vdW-DF2": {"copies_by_their_bonds": {"N to 2 Ni and 1 Si": 7, "N to 1 Ni and 1 Si": 3, "N to 3 Ni and 1 Si": 2, "N to 2 Ni and 2 Si": 1, "N to 1 Ni and 2 Si": 1}, "bonds_to_the_slab_Å": {"N–Ni": "1.82 to 2.21", "N–Si": "1.70 to 1.90"}, "to_the_nearest_other_copy_Å": "2.54 to 2.85", "mean_bader_charge_e": -1.14, "work_function_eV": 3.88, "largest_move_of_a_slab_atom_Å": 1.59, "the_last_copy_is_bonded": "N to 1 Ni and 1 Si", "the_last_copy's_wavenumbers_cm-1": "342 473 587 707 952 3364", "structure_Å": "N 1.77 3.56 0.83; H 1.42 2.78 1.41; N 8.63 0.85 0.52; H 9.20 0.94 1.37; N 0.21 9.00 1.09; H 0.26 9.43 2.01; N 3.61 1.40 0.44; H 3.98 0.81 1.21; N 3.40 9.08 -0.36; H 2.89 9.44 0.45; N 2.41 7.20 1.28; H 3.01 7.80 1.84; N 0.23 5.85 0.98; H -0.61 5.90 1.59; N 8.01 7.36 1.67; H 7.59 7.93 2.40; N 3.84 5.02 0.98; H 4.67 5.25 1.55; N 5.32 9.84 1.49; H 5.94 9.49 2.22; N 7.55 5.37 -0.23; H 8.01 4.77 0.50; N 5.63 3.21 0.57; H 6.27 3.31 1.37; N 5.45 7.23 0.18; H 4.84 6.73 0.82; N 9.21 3.45 0.67; H 9.40 2.99 1.56"}}], "denser_layers": "With 16 copies DFT's relaxations left no such layer: two copies came within bonding distance (4 starts); one of the slab's atoms left its site (1 start). So the last row is where the search ended, and a real layer may saturate before or after it.", "unevenness": "In rev-vdW-DF2 these counts lie above patches of a thinner and a denser layer: 10 (0.28 eV a cell). Either the copies gather into islands, or the denser layer rebuilds the face, or the cell or the search missed a lower arrangement.", "whether_the_methods_agree_on_further_copies": {"margin_eV": 0.05, "on_each_member's_sign": {"agree": 3, "disagree": 0, "too_close_to_tell": 1}, "on_each_pair's_order": {"agree": 5, "disagree": 0, "too_close_to_tell": 1}}, "doubts": ["Some of these results are doubtful; see the notes after them."], "notes_on_the_results": {"doubts": ["With 10, 12, 14 in the cell, atoms of the slab move by up to 1.6 Å, which the listed structures don't show. So those energies include a lifting of atoms or a rebuilding of the face, which wasn't searched for itself. They can lie several eV a cell above the lowest, so no further copy's energy is listed between such a row and the next."]}, "run_times": ["a search for a fragment's layers with the learned potential PET-MAD (112 atoms): 2,530 s on 16 vCPUs (AMD EPYC).", "anneals by molecular dynamics, and relaxations with a learned potential, and not DFT, 8 runs (74 to 104 atoms): 98 to 129 s each on one shared H100.", "relaxations with a learned potential, and not DFT, 8 runs (74 to 104 atoms): 1 to 3 s each on one shared H100.", "rev-vdW-DF2 relaxation of a slab in our DFT code, 36 runs (72 to 104 atoms): 23 to 305 s each on 16 vCPUs (AMD EPYC).", "rev-vdW-DF2 single point on a slab in our DFT code, with a search for lower electronic states, 9 runs (72 to 100 atoms): 21 to 341 s each on 16 vCPUs (AMD EPYC).", "r²SCAN+rVV10 single point on a slab in our DFT code, with a search for lower electronic states, 8 runs (72 to 100 atoms): 89 to 194 s each on 16 vCPUs (AMD EPYC).", "optB88-vdW single point on a slab in our DFT code, with a search for lower electronic states, 8 runs (72 to 100 atoms): 32 to 72 s each on 16 vCPUs (AMD EPYC).", "RPBE single point on a slab in our DFT code, with a search for lower electronic states, 8 runs (72 to 100 atoms): 26 to 61 s each on 16 vCPUs (AMD EPYC).", "rev-vdW-DF2 force constants of an adsorbate by finite differences in our DFT code, 7 runs (74 to 100 atoms): 143 to 313 s each on 16 vCPUs (AMD EPYC)."]}